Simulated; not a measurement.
{"series": "Guests making the same hops into vacancies of amorphous Ru₅₀Ti₅₀, in which only the guest changes", "guest": "Zn", "host": "amorphous Ru₅₀Ti₅₀", "what": "One Zn atom on a site of Ru or Ti, hopping into a vacancy of that site's element beside it. A real glass needn't diffuse by vacancies, which can close up, above all when it's warm.", "method": "Plane-wave PAW DFT in our DFT code, in neutral cells at the host's own lattice, with a Gaussian smearing of 0.1 eV and no vibrational terms. r²SCAN relaxed the atoms to about 0.025 eV/Å, and ran climbing-image elastic bands to 0.06, at the one k-point (¼, ¼, ¼) and without the program's default test that a top has only one unstable direction. Its energies are single points with a search for lower electronic states, on a shifted 2×2×2 mesh, with a smooth cutoff centred on 510 eV, and are extrapolated to no smearing. PBEsol and RPBE have the same structures, scaled to the host's volume in that functional, with no relaxation or search of their own, so a very low barrier can come out negative. They start from r²SCAN's state, or for a foreign guest from V to Ni afresh, with a moment on it.", "search": "The learned potential PET-MAD-S 1.6 tried 24 random vacancies, each with up to three of its nearest like atoms. 20 stayed open at both ends of a hop with a barrier, and each took its easiest such hop. r²SCAN ran 12 of them for the host's own atom, and these are among those that it confirmed. So they aren't a fair sample of all its sites, and probably favour that atom over a guest. A guest starts from that atom's band. The potential also relaxed three bowed paths for it, and r²SCAN ran the lowest that went another way, if that was about as low. Other neighbours' hops, and the vacancy's way back round the guest, weren't tried.", "definitions": "The substitution energy is that of exchanging a host atom for the guest, with both elements as reservoirs. It and the binding count from any lower state to which the host relaxed once its atom was put back (host_settled_by_eV). A vacancy's formation energy is against its own element too. The binding is positive where the guest makes the vacancy cheaper to form. The barrier is the path's top over its start. The activation over the host's own atom is the guest's barrier, less that atom's on the same hop and less the binding. An element's reference is its crystal, relaxed in each functional: hexagonal close-packed Zn; hexagonal close-packed Ru; hexagonal close-packed Ti. A rate is (kT/h) exp(−barrier/kT), with that prefactor assumed, for a guest that is already at the start. It ignores the hop back, and so is no rate of diffusion. Neighbours lie within 0.45 Å of the sum of the two covalent radii. Charges and volumes are Bader's, and are null where the program warned of unstable basins at or beside the guest, and for Be, whose charges proved erratic. Moments are Hirshfeld's, and in a host that is otherwise no magnet a small one on the cell alone may be an artefact. atoms_near lists those within 3.6 Å of the guest, by their x, y and z from it in Å. band is at the one k-point, and gives each image's distance of the guest from its start in Å, and its energy in eV. Of the other bands, an unfinished one was usually stopped as too high, so its top is no saddle, and one to no well ends under 0.05 eV below its top. band's_warnings are the program's own codes. estimated_change_at_a_relaxed_volume_eV comes from the pressures and the bulk modulus, and isn't included in any value.", "lab_check": "This missed its check. In 14 cases in glasses of metals alone, changes between guests in the main method's mean activation over the host's own atom were set against those in measured activation energies of diffusion (Hahn et al., 1987; Dörner and Mehrer, 1991; Sharma et al., 1994; Faupel et al., 2003). They were off by a mean of 0.28 eV, or 99% of their measured size, and 3 of the 6 over 0.3 eV had the right sign. No barrier, binding, substitution energy or vacancy's energy was checked by itself.", "known_errors": "Sites differ, and one guest's barriers in one host scatter by a median 60% of their mean. A missed path leaves a barrier too high. Twice as many bowed paths from another seed moved 48 barriers by a mean of 0.000 eV (0.0% of their mean size). Going from the one k-point to the mesh moved 1309 barriers of voids and vacancies by a mean of 0.05 eV (5% of their mean size), and a 3×3×3 mesh then moved 16 voids' barriers by a mean of 0.02 eV (1% of their mean size). VASP's r²SCAN, on the same structures, differed from 23 barriers by a mean of 0.005 eV (0.5% of their mean size). The test of a top's order left 13 voids' barriers unchanged, 12 of them in metallic glasses. Three more, in trial cells of nitrides, gave no comparison, as the repeat found a lower start. No larger cell was tried.", "the_host": {"cells": "3 periodic cells with no surface, chosen from four or five for a low energy and no strong Bragg peak, though so small a cell can be partly ordered or demixed. Learned potentials quenched them from the melt (NEP89, under 1 GPa, at about 100 K/ps; PET-MAD-S 1.6 at about 100 and 2000 K/ps). The learned PET-MAD-S 1.6 annealed each briefly and kept whichever of 510 or more local disturbances, swaps of unlike atoms among them, lowered it, and r²SCAN relaxed it to about zero stress. Such a glass can still settle further, and a deposited film can be more porous, less pure or crystalline.", "atoms_in_a_cell": {"Ru": 50, "Ti": 50}, "in_r²SCAN_without_spin": {"density_g_cm3": 8.17, "one_cell's_rough_bulk_modulus_GPa": 200, "states_at_the_Fermi_level_per_eV_and_atom": 0.7, "mean_Bader_charges_e": {"Ru": -1.29, "Ti": 1.29}}}, "over_the_hops": {"on_Ru_sites": {"substitution_energy_eV": {"count": 3, "mean": {"r²SCAN": 0.19, "RPBE": 0.21}, "r²SCAN's_range": [-0.38, 0.52], "r²SCAN's_standard_error": 0.28, "methods'_agreement_beyond_0.05_eV": {"on_each_member's_sign": {"agree": 3, "disagree": 0}, "on_each_pair's_order": {"agree": 2, "disagree": 0, "too_close_to_tell": 1}}}, "binding_to_the_vacancy_eV": {"count": 3, "mean": {"RPBE": -0.13}, "r²SCAN's_range": [-0.42], "r²SCAN's_standard_error": 0.16, "methods'_agreement_beyond_0.05_eV": {"on_each_member's_sign": {"agree": 3, "disagree": 0}, "on_each_pair's_order": {"agree": 3, "disagree": 0}}}, "barrier_eV": {"count": 3, "mean": {"r²SCAN": 0.44, "PBEsol": 0.38, "RPBE": 0.36}, "r²SCAN's_range": [0.42, 0.44], "r²SCAN's_standard_error": 0.01, "methods'_agreement_beyond_0.05_eV": {"on_each_member's_sign": {"agree": 3, "disagree": 0}, "on_each_pair's_order": {"agree": 0, "disagree": 0, "too_close_to_tell": 3}}}, "activation_over_the_host's_own_atom_eV": {"count": 3, "mean": {"PBEsol": -0.17, "RPBE": -0.18}, "r²SCAN's_range": [-0.4, 0.1], "methods'_agreement_beyond_0.05_eV": {"on_each_member's_sign": {"agree": 2, "disagree": 0, "too_close_to_tell": 1}, "on_each_pair's_order": {"agree": 3, "disagree": 0}}}}, "on_Ti_sites": {"substitution_energy_eV": {"count": 1, "mean": {"r²SCAN": 0.69, "PBEsol": 0.65, "RPBE": 0.66}, "methods'_agreement_beyond_0.05_eV": {"on_each_member's_sign": {"agree": 1, "disagree": 0}}}, "binding_to_the_vacancy_eV": {"count": 1, "mean": {"r²SCAN": 0.02, "PBEsol": 0.03, "RPBE": 0.02}, "methods'_agreement_beyond_0.05_eV": {"on_each_member's_sign": {"agree": 0, "disagree": 0, "too_close_to_tell": 1}}}, "barrier_eV": {"count": 1, "mean": {"r²SCAN": 0.99, "PBEsol": 0.94, "RPBE": 0.85}, "methods'_agreement_beyond_0.05_eV": {"on_each_member's_sign": {"agree": 1, "disagree": 0}}}, "activation_over_the_host's_own_atom_eV": {"count": 1, "mean": {"PBEsol": -0.03, "RPBE": -0.08}, "methods'_agreement_beyond_0.05_eV": {"on_each_member's_sign": {"agree": 0, "disagree": 0, "too_close_to_tell": 1}}}}}, "hops": [{"hop": 1, "cell": 1, "between_sites_of": "Ru", "barrier_eV": {"r²SCAN": 0.44, "PBEsol": 0.48, "RPBE": 0.41}, "end_over_start_eV": {"r²SCAN": 0.16, "PBEsol": 0.22, "RPBE": 0.21}, "substitution_energy_eV": {"r²SCAN": 0.52, "PBEsol": 0.45, "RPBE": 0.48}, "binding_to_the_vacancy_eV": {"PBEsol": 0.11, "RPBE": 0.1}, "activation_over_the_host's_own_atom_eV": {"r²SCAN": -0.4, "PBEsol": -0.36, "RPBE": -0.37}, "barrier_of_the_host's_own_atom_eV": {"r²SCAN": 0.7, "RPBE": 0.68}, "vacancy's_formation_energy_with_no_guest_eV": {"r²SCAN": 1.43, "PBEsol": 1.34, "RPBE": 1.22}, "log10_of_the_hop's_rate_per_s": {"100 °C": {"r²SCAN": 6.9, "PBEsol": 6.4, "RPBE": 7.4, "spread": 1.0}, "400 °C": {"r²SCAN": 9.8, "PBEsol": 9.5, "RPBE": 10.1, "spread": 0.6}}, "in_r²SCAN": {"with_no_vacancy": {"distance_from_the_site_Å": 0.4, "neighbours": {"Ru": {"count": 3, "shortest_Å": 2.49, "mean_Å": 2.62}, "Ti": {"count": 8, "shortest_Å": 2.62, "mean_Å": 2.84}}, "charge_e": -0.67, "volume_Å³": 16.8, "moment_μB": 0.0}, "at_the_start": {"neighbours": {"Ru": {"count": 2, "shortest_Å": 2.6, "mean_Å": 2.63}, "Ti": {"count": 8, "shortest_Å": 2.67, "mean_Å": 2.84}}, "charge_e": -0.94, "volume_Å³": 19.7, "moment_μB": 0.0, "atoms_near": "Ru 1.49 -2.08 -0.44; Ti -2.34 -1.09 -0.67; Ru 2.56 0.49 0.57; Ti 0.52 1.52 2.19; Ti 2.08 0.06 -1.93; Ti -0.83 1.21 -2.46; Ti 0.63 2.78 -0.28; Ti -1.77 -0.50 2.21; Ti -0.14 -1.80 -2.32; Ti -2.32 1.77 0.62; Ti -0.55 -3.23 0.54"}, "at_the_top": {"neighbours": {"Ru": {"count": 2, "shortest_Å": 2.47, "mean_Å": 2.54}, "Ti": {"count": 4, "shortest_Å": 2.59, "mean_Å": 2.75}}, "charge_e": -0.51, "volume_Å³": 18.4, "moment_μB": 0.0, "atoms_near": "Ru 1.26 -1.55 -1.45; Ti 0.23 2.14 1.44; Ru 2.37 1.06 -0.30; Ti -2.20 0.19 1.47; Ti -2.41 -0.54 -1.39; Ti -0.74 -2.78 -0.38; Ru 2.10 0.11 2.35; Ru 0.94 -2.51 1.87; Ti 2.90 -1.38 0.64; Ti 1.98 0.54 -2.82; Ti 0.47 3.28 -1.08; Ti -2.58 2.34 -0.20; Ti -0.10 -0.77 3.42; Ru -1.92 -2.11 2.15"}, "moving_most_across_the_top": "the guest", "at_the_end": {"neighbours": {"Ru": {"count": 5, "shortest_Å": 2.53, "mean_Å": 2.72}, "Ti": {"count": 6, "shortest_Å": 2.66, "mean_Å": 2.8}}, "charge_e": -0.45, "volume_Å³": 16.3, "moment_μB": 0.0}, "jump_Å": 1.86, "neighbours_left_behind": 5, "other_atoms_that_moved_over_1_Å": [], "band": [[0.0, 0.0], [0.2, 0.09], [0.7, 0.33], [1.0, 0.45], [1.4, 0.36], [1.7, 0.21], [1.9]], "moved_with_spin": false, "rise_in_the_cell's_pressure_from_start_to_top_GPa": 0.3, "estimated_change_at_a_relaxed_volume_eV": {"barrier": 0.01}}}, {"hop": 2, "cell": 1, "between_sites_of": "Ru", "barrier_eV": {"r²SCAN": 0.42, "PBEsol": 0.35, "RPBE": 0.34}, "end_over_start_eV": {"r²SCAN": 0.29, "PBEsol": 0.28, "RPBE": 0.26}, "substitution_energy_eV": {"r²SCAN": 0.42, "PBEsol": 0.38, "RPBE": 0.45}, "binding_to_the_vacancy_eV": {"r²SCAN": -0.42, "PBEsol": -0.37, "RPBE": -0.34}, "activation_over_the_host's_own_atom_eV": {"r²SCAN": 0.1, "PBEsol": 0.02, "RPBE": 0.01}, "barrier_of_the_host's_own_atom_eV": {"r²SCAN": 0.74, "PBEsol": 0.69, "RPBE": 0.67}, "vacancy's_formation_energy_with_no_guest_eV": {"r²SCAN": 1.45, "PBEsol": 1.38, "RPBE": 1.3}, "log10_of_the_hop's_rate_per_s": {"100 °C": {"r²SCAN": 7.2, "PBEsol": 8.2, "RPBE": 8.3, "spread": 1.1}, "400 °C": {"r²SCAN": 10.0, "PBEsol": 10.6, "RPBE": 10.6, "spread": 0.6}}, "in_r²SCAN": {"with_no_vacancy": {"distance_from_the_site_Å": 0.2, "neighbours": {"Ru": {"count": 4, "shortest_Å": 2.56, "mean_Å": 2.78}, "Ti": {"count": 7, "shortest_Å": 2.6, "mean_Å": 2.72}}, "charge_e": -0.68, "volume_Å³": 16.4, "moment_μB": 0.0}, "at_the_start": {"neighbours": {"Ru": {"count": 2, "shortest_Å": 2.61, "mean_Å": 2.76}, "Ti": {"count": 7, "shortest_Å": 2.62, "mean_Å": 2.71}}, "charge_e": -0.96, "volume_Å³": 19.5, "moment_μB": 0.0}, "at_the_top": {"neighbours": {"Ru": {"count": 1, "shortest_Å": 2.71, "mean_Å": 2.71}, "Ti": {"count": 8, "shortest_Å": 2.53, "mean_Å": 2.8}}, "charge_e": -1.06, "volume_Å³": 20.8, "moment_μB": 0.0, "atoms_near": "Ti 2.37 -0.40 -0.82; Ti -1.81 1.77 0.01; Ti 0.40 -2.40 1.14; Ru 1.59 2.08 -0.70; Ti -2.44 -1.26 0.24; Ti -1.06 0.16 2.55; Ti 0.38 0.96 -2.73; Ti 0.53 2.46 1.58; Ti 0.08 -2.71 -1.82"}, "moving_most_across_the_top": "the guest", "at_the_end": {"neighbours": {"Ru": {"count": 2, "shortest_Å": 2.65, "mean_Å": 2.7}, "Ti": {"count": 7, "shortest_Å": 2.51, "mean_Å": 2.73}}, "charge_e": -1.01, "volume_Å³": 19.9, "moment_μB": 0.0, "cell's_moment_μB": 0.4}, "jump_Å": 2.36, "neighbours_left_behind": 6, "other_atoms_that_moved_over_1_Å": [], "band": [[0.0, 0.0], [0.4, 0.11], [0.8, 0.3], [1.4, 0.4], [1.6, 0.39], [2.1, 0.32], [2.4, 0.3]], "moved_with_spin": false, "rise_in_the_cell's_pressure_from_start_to_top_GPa": 0.02, "estimated_change_at_a_relaxed_volume_eV": {"barrier": 0.0}}}, {"hop": 3, "cell": 2, "between_sites_of": "Ru", "barrier_eV": {"r²SCAN": 0.44, "PBEsol": 0.32, "RPBE": 0.33}, "end_over_start_eV": {"r²SCAN": 0.18, "PBEsol": 0.21, "RPBE": 0.16}, "substitution_energy_eV": {"r²SCAN": -0.38, "PBEsol": -0.41, "RPBE": -0.3}, "binding_to_the_vacancy_eV": {"PBEsol": -0.16}, "activation_over_the_host's_own_atom_eV": {"PBEsol": -0.18, "RPBE": -0.18}, "vacancy's_formation_energy_with_no_guest_eV": {"PBEsol": 1.84, "RPBE": 1.68}, "log10_of_the_hop's_rate_per_s": {"100 °C": {"r²SCAN": 6.9, "PBEsol": 8.6, "RPBE": 8.4, "spread": 1.7}, "400 °C": {"r²SCAN": 9.8, "PBEsol": 10.8, "RPBE": 10.6, "spread": 1.0}}, "in_r²SCAN": {"with_no_vacancy": {"distance_from_the_site_Å": 0.3, "neighbours": {"Ru": {"count": 7, "shortest_Å": 2.57, "mean_Å": 2.7}, "Ti": {"count": 4, "shortest_Å": 2.65, "mean_Å": 2.71}}, "charge_e": -0.11, "volume_Å³": 13.0, "moment_μB": 0.0}, "at_the_start": {"neighbours": {"Ru": {"count": 6, "shortest_Å": 2.55, "mean_Å": 2.71}, "Ti": {"count": 4, "shortest_Å": 2.66, "mean_Å": 2.67}}, "charge_e": -0.17, "volume_Å³": 13.9, "moment_μB": 0.0, "cell's_moment_μB": 0.9, "atoms_near": "Ru -2.43 -0.69 0.31; Ru 0.47 1.51 -2.08; Ti 0.59 2.58 0.30; Ti 1.84 -1.93 -0.06; Ru -0.53 -2.61 0.16; Ti 0.95 0.30 2.48; Ru 2.55 0.80 0.16; Ti -1.60 -0.02 -2.15; Ru -1.38 1.21 2.19; Ru 0.61 -1.50 -2.41; Ru -1.29 -1.44 2.55; Ti 2.56 -0.04 -2.31"}, "at_the_top": {"neighbours": {"Ru": {"count": 4, "shortest_Å": 2.54, "mean_Å": 2.67}, "Ti": {"count": 5, "shortest_Å": 2.55, "mean_Å": 2.87}}, "charge_e": -0.21, "volume_Å³": 15.6, "moment_μB": 0.0, "cell's_moment_μB": 0.6, "atoms_near": "Ru -1.86 -1.73 0.06; Ti 1.57 2.01 -0.13; Ru -1.50 0.15 2.16; Ti -0.78 -1.03 -2.35; Ru 1.13 0.62 -2.36; Ti 1.57 -0.41 2.19; Ru -0.11 -2.13 1.86; Ti -3.12 0.25 -0.42; Ru 0.52 2.28 2.17; Ru 3.21 0.01 -0.16; Ti 2.20 -2.32 -0.27; Ti -1.81 2.53 1.10; Ru 0.07 -3.44 -0.44"}, "moving_most_across_the_top": "the guest", "at_the_end": {"neighbours": {"Ru": {"count": 5, "shortest_Å": 2.63, "mean_Å": 2.77}, "Ti": {"count": 6, "shortest_Å": 2.58, "mean_Å": 2.79}}, "charge_e": -0.36, "volume_Å³": 15.6, "moment_μB": 0.0}, "jump_Å": 2.43, "neighbours_left_behind": 5, "other_atoms_that_moved_over_1_Å": [], "band": [[0.0, 0.0], [0.1], [0.1, 0.17], [0.4, 0.23], [1.1, 0.41], [1.6, 0.39], [2.1, 0.35], [2.4, 0.27], [2.4, 0.2], [2.4, 0.19]], "moved_with_spin": false, "rise_in_the_cell's_pressure_from_start_to_top_GPa": -0.11, "estimated_change_at_a_relaxed_volume_eV": {"barrier": 0.0}}}, {"hop": 4, "cell": 3, "between_sites_of": "Ti", "end_over_start_eV": {"r²SCAN": -0.29, "PBEsol": -0.27, "RPBE": -0.25}, "substitution_energy_eV": {"r²SCAN": 0.69, "PBEsol": 0.65, "RPBE": 0.66}, "binding_to_the_vacancy_eV": {"r²SCAN": 0.02, "PBEsol": 0.03, "RPBE": 0.02}, "activation_over_the_host's_own_atom_eV": {"r²SCAN": -0.05, "PBEsol": -0.03, "RPBE": -0.08}, "vacancy's_formation_energy_with_no_guest_eV": {"r²SCAN": 2.28, "PBEsol": 2.26, "RPBE": 2.06}, "log10_of_the_hop's_rate_per_s": {"100 °C": {"r²SCAN": -0.5, "PBEsol": 0.2, "RPBE": 1.4, "spread": 1.9}, "400 °C": {"r²SCAN": 5.7, "PBEsol": 6.1, "RPBE": 6.8, "spread": 1.1}}, "in_r²SCAN": {"with_no_vacancy": {"distance_from_the_site_Å": 0.2, "neighbours": {"Ru": {"count": 7, "shortest_Å": 2.56, "mean_Å": 2.69}, "Ti": {"count": 5, "shortest_Å": 2.57, "mean_Å": 2.88}}, "charge_e": -0.09, "volume_Å³": 13.2, "moment_μB": 0.0}, "at_the_start": {"neighbours": {"Ru": {"count": 7, "shortest_Å": 2.5, "mean_Å": 2.64}, "Ti": {"count": 3, "shortest_Å": 2.58, "mean_Å": 2.77}}, "charge_e": -0.07, "volume_Å³": 13.1, "moment_μB": 0.0, "atoms_near": "Ru -0.61 2.29 -0.82; Ru 2.42 -0.79 0.29; Ru -1.41 -1.03 1.90; Ti -1.89 -1.62 -0.69; Ru 1.69 1.85 0.92; Ru -0.47 -0.22 -2.67; Ru 0.45 -2.66 -0.34; Ru 1.85 1.19 -1.61; Ti 0.75 0.44 2.66; Ti -2.64 1.08 0.71; Ti 1.10 -2.28 2.20; Ti 2.19 -1.06 -2.43"}, "at_the_top": {"neighbours": {"Ru": {"count": 5, "shortest_Å": 2.44, "mean_Å": 2.7}, "Ti": {"count": 3, "shortest_Å": 2.52, "mean_Å": 2.73}}, "charge_e": -0.04, "volume_Å³": 14.3, "moment_μB": 0.0, "atoms_near": "Ru -0.48 1.13 -2.10; Ru -1.11 -1.85 1.16; Ru 2.18 1.18 -0.19; Ti 1.62 -0.45 1.88; Ti -2.58 0.19 -0.49; Ru -0.77 0.74 2.83; Ti -1.07 -2.30 -1.66; Ru 2.66 -1.48 -0.63; Ru 0.46 3.21 -0.32; Ru -2.08 2.57 -0.34; Ru 1.41 2.12 2.18; Ru 2.07 0.24 -2.63; Ti 1.47 -3.12 0.96"}, "moving_most_across_the_top": "the guest", "at_the_end": {"neighbours": {"Ru": {"count": 7, "shortest_Å": 2.56, "mean_Å": 2.61}, "Ti": {"count": 4, "shortest_Å": 2.63, "mean_Å": 2.78}}, "charge_e": -0.09, "volume_Å³": 12.7, "moment_μB": 0.0}, "jump_Å": 2.84, "neighbours_left_behind": 5, "other_atoms_that_moved_over_1_Å": [], "band": [[0.0, 0.0], [0.0, 0.06], [0.3], [0.7, 0.55], [1.5, 1.07], [2.0, 0.74], [2.6, 0.1], [2.7], [2.8, -0.27], [2.8, -0.32]], "moved_with_spin": false, "rise_in_the_cell's_pressure_from_start_to_top_GPa": 0.32, "estimated_change_at_a_relaxed_volume_eV": {"barrier": 0.03}}}], "run_times": ["r²SCAN relaxations and elastic bands in our DFT code, for a hop into a vacancy, 4 runs (99 atoms): 27 to 46 s each on one H200.", "searches for lower electronic states, and single points in r²SCAN, PBEsol and RPBE, in our DFT code, 6 runs (99 to 100 atoms): 41 to 124 s each on one H200.", "a search for paths on the learned potential PET-MAD-S 1.6, 4 runs (99 atoms): 195 to 622 s each on 4 vCPUs (AMD EPYC).", "r²SCAN relaxations and elastic bands in our DFT code, for a hop into a vacancy, 4 runs (99 atoms): 28 to 43 s each on one H100.", "searches for lower electronic states, and single points in r²SCAN, PBEsol and RPBE, in our DFT code, 9 runs (99 to 100 atoms): 39 to 153 s each on one H100.", "r²SCAN relaxations in our DFT code, of a guest on the host's site, 4 runs (100 atoms): 190 to 264 s each on 8 vCPUs (AMD EPYC 9755).", "r²SCAN relaxation of an element's crystal in our DFT code, 3 runs (2 atoms): 9 to 12 s each on 8 vCPUs (AMD EPYC).", "PBEsol relaxation of an element's crystal in our DFT code, 3 runs (2 atoms): 6 to 9 s each on 8 vCPUs (AMD EPYC).", "RPBE relaxation of an element's crystal in our DFT code, 3 runs (2 atoms): 7 to 8 s each on 8 vCPUs (AMD EPYC)."]}